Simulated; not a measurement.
{"formula": "CaNiF6", "space_group": "R-3", "property": "Seebeck coefficient against doping and temperature", "of": {"carriers": "holes"}, "method": {"name": "Boltzmann equation at a constant relaxation time, on r²SCAN+U's bands with spin–orbit coupling", "program": "The DFT code and BoltzTraP2 26.3.1", "known_error": "In our only tests with gaps over 1 eV in r²SCAN, on three oxides and TiCoSb, whose gaps reach 2.2 eV, it fell short of all 14 measured coefficients, typically by a third."}, "notes": ["BoltzTraP2 interpolated the bands from 110 k-points that symmetry leaves distinct, and misses further points near the edges by about 1 meV.", "Each mass is that of one parabolic band with as many holes and the same conductivity or Seebeck coefficient.", "The values without an axis are for grains of all orientations side by side.", "While one sign of carrier conducts, the coefficient depends on how the relaxation time changes with energy, and not on its length. The second set of values has scattering in proportion to the density of states, which in doped crystals missed measurements by more, nearly always falling short, and sometimes had the wrong sign.", "Doping only moves the Fermi level in the static crystal's bands, which is crude at 10²¹ per cm³. Phonon drag and polarons are left out, and whether the crystal can be so doped or so heated isn't calculated.", "The remaining notes are on the crystal's structure and ground state.", "In a compound of low-spin Fe, Co or Ni without moments, the gap in r²SCAN+U can be too wide as well as too narrow."], "caution": "Some of these results are doubtful; see the notes after them.", "structure": {"cell": {"a": 5.032, "c": 13.985}, "sites": [["Ca", "3a", 0, 0, 0], ["Ni", "3b", 0, 0, 0.5], ["F", "18f", 0.0192, 0.2958, 0.4263]], "relaxed_in": "r²SCAN+U (U = 2.4 eV on Ni)", "starting_structure": "a calculated one from the Materials Project"}, "values": {"net_doping_per_cm3": [1e+18, 1e+19, 1e+20, 1e+21], "seebeck_coefficient_microvolt_per_K": {"300 K": [820, 622, 424, 226], "600 K": [872, 674, 476, 277], "900 K": [906, 708, 509, 311]}, "seebeck_coefficient_with_scattering_by_density_of_states_microvolt_per_K": {"300 K": [781, 582, 385, 193], "600 K": [848, 650, 452, 254], "900 K": [884, 686, 488, 289]}, "seebeck_coefficient_by_axis_microvolt_per_K": {"a": {"300 K": [828, 630, 432, 235], "600 K": [879, 681, 482, 284], "900 K": [909, 711, 512, 314]}, "c": {"300 K": [810, 611, 413, 214], "600 K": [862, 663, 465, 266], "900 K": [900, 702, 503, 305]}}, "conductivity_over_relaxation_time_1e18_per_ohm_m_s": {"300 K": [0.0048, 0.048, 0.47, 4.6], "600 K": [0.0032, 0.032, 0.32, 3.1], "900 K": [0.0023, 0.023, 0.23, 2.2]}, "conductivity_over_relaxation_time_by_axis_1e18_per_ohm_m_s": {"a": {"300 K": [0.0041, 0.041, 0.41, 4.0], "600 K": [0.003, 0.03, 0.3, 2.9], "900 K": [0.0022, 0.022, 0.22, 2.1]}, "c": {"300 K": [0.006, 0.06, 0.6, 5.7], "600 K": [0.0037, 0.037, 0.36, 3.5], "900 K": [0.0025, 0.025, 0.25, 2.4]}}, "fermi_level_below_the_valence_band_top_eV": {"300 K": [-0.19, -0.13, -0.07, -0.01], "600 K": [-0.43, -0.32, -0.2, -0.07], "900 K": [-0.7, -0.52, -0.34, -0.16]}, "conductivity_mass_in_electron_masses": {"300 K": [5.9, 5.9, 5.9, 6.2], "600 K": [8.8, 8.8, 8.8, 9.1], "900 K": [12, 12, 12, 13]}, "seebeck_mass_in_electron_masses": {"300 K": [13, 13, 13, 12], "600 K": [9.4, 9.4, 9.4, 9.1], "900 K": [8.1, 8.1, 8.1, 8.0]}, "highest_power_factor_over_relaxation_time_1e10_W_per_m_K2_s": {"300 K": 23, "600 K": 24, "900 K": 21}, "doping_at_that_power_factor_per_cm3": {"300 K": 1e+21, "600 K": 1e+21, "900 K": 1e+21}, "seebeck_coefficient_at_that_power_factor_microvolt_per_K": {"300 K": 226, "600 K": 277, "900 K": 311}, "gap_of_these_bands_eV": 2.71}, "ground_state": {"method": "r²SCAN+U", "program": "dft", "energy_above_hull_meV_per_atom": 0, "magnetic_order": "none"}, "notes_on_the_results": {"notes": ["The holes are so heavy that they may hop rather than move in bands, which the calculation assumes.", "The bands have a gap of 2.71 eV, against a gap of 2.71 eV without spin–orbit coupling.", "Within 0.3 eV of their top, the valence bands have maxima at the zone-boundary point k = (0.5, 0, 0.5) (3 valleys), at a point near k = (0.3, 0.37, 0.14) (6 valleys, 0.11 eV lower), at the zone-boundary point k = (0, 0, 1.5) (one valley, 0.18 eV lower) and at a point near k = (0.44, −0.18, 1.33) (6 valleys, 0.25 eV lower). Here k is in the reciprocal axes of the conventional cell. Valleys with a barrier of under 15 meV between them count as one.", "The highest power factor is sought among the dopings of 10¹⁷ to 10²¹ per cm³ that give the coefficient the carriers' own sign, and leave the Fermi level within 0.5 eV of the gap. At 300, 600 and 900 K it is still rising at one of those limits."]}, "run_times": {"this_property": ["r²SCAN+U+SOC single point with band energies, 2 runs (8 atoms, 98 k-points): 8 s (bands at 74 k-points) and 10 s (bands at 76 k-points) on 16 vCPUs (AMD EPYC).", "BoltzTraP2, band interpolation and Boltzmann transport (8 atoms, 14 bands, 110 irreducible k-points): 8 s on 4 vCPUs (AMD EPYC).", "BoltzTraP2, band interpolation and search for valleys (8 atoms, 14 bands, 110 irreducible k-points): 3 s on 4 vCPUs (AMD EPYC).", "Together these used 5.5 vCPU-minutes."]}}